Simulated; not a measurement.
{"material": "amorphous In₀.₈Hf₀.₂O₁.₆ on 4H-SiC", "family": "amorphous insulators on GaN and silicon carbide", "design": {"channel": "4H-SiC", "host": "In", "guest": "Hf", "share": 0.2, "nitrogen": 0}, "what": "one periodic stack of amorphous In₀.₈Hf₀.₂O₁.₆ and 4H-SiC(0001), with two interfaces", "formula": "Hf8In32C120H24O76Si120", "method": "Quenched from the melt with the learned potential PET-MAD, and partly relaxed in r²SCAN with the channel's inner planes held. The barriers use this stack's line-up, HSE06 edges for the channel, and dielectric-dependent PBE0 edges for the vibrating glass. The channel is two mirrored halves, whose backs are capped with hydrogen and face each other across a gap.", "check_against_measurements": {"summary": "Barriers for holes were compared with 18 photoemission values from three groups, mostly of simple oxides on GaN. A change of insulator within one group's values was 0.63 eV off, against 1.03 eV for predicting no change, but among the metal oxides alone it was hardly better than predicting no change. Barriers for electrons failed the same check (1.6 eV off, no better than no change), and oxynitrides, the interface's own dipole and the other properties are unchecked.", "properties": {"barrier for holes": {"bar": "missed, with an error in a change of 0.63 eV, where 0.5 was allowed and predicting no change gives 1.03", "least_change_taken_as_resolved": "0.65 eV"}}, "failed": {"barrier for electrons": "an error in a change of 1.63 eV, against a bar of 0.50 and 1.60 for predicting no change"}}, "known_limit": "Against 12 measured cases on GaN and SiC, ten of this method's conduction edges were within about 0.8 eV, as often high as low. MgO's was about 3 eV too low, and that of an oxide of Al and Ti 1.5 eV too high. So a change in the barrier for electrons between insulators was no better than predicting none.", "caveats": ["By our own rule, a cell is partly crystallised if its cations' strongest Bragg peak is over half a perfect crystal's. Glassy ones have 0.15 to 0.4 of it, and some lie between.", "The hybrid's gaps of these glasses can miss those of real films by about 2 eV either way. Silica's is 9.9 eV against a measured 8.9 (Afanas'ev and Stesmans, 2000), and MgO's barriers on GaN are 2.3 eV for holes and 0.1 for electrons, against a measured 1.2 and 2.8 (Supardan and colleagues, 2019)."], "quench_ps": 13.8, "partly_crystallised": false, "strongest_bragg_peak_of_the_cations": 0.271, "barriers_ev": {"electrons": -2.616, "holes": 2.668}, "r2scan_gap_at_one_k_point_ev": 0.316, "largest_force_left_ev_angstrom": 0.044, "structure_from_learned_potential": {"lattice_angstrom": [[9.228, 5.328, 0.0], [-9.228, 5.328, 0.0], [0.0, 0.0, 46.616]], "sites_fractional": [["Si", 0.0007, 0.5074, 0.5883], ["Si", 0.1657, 0.8366, 0.5887], ["Si", 0.9994, 0.0041, 0.5901], ["Si", 0.165, 0.3387, 0.5884], ["Si", 0.3306, 0.6715, 0.5864], ["Si", 0.3322, 0.1717, 0.5883], ["Si", 0.496, 0.5065, 0.5876], ["Si", 0.6652, 0.8403, 0.588], ["Si", 0.5015, 0.0071, 0.587], ["Si", 0.6692, 0.3407, 0.5889], ["Si", 0.8344, 0.6748, 0.5889], ["Si", 0.8365, 0.1775, 0.5885], ["C", 0.1658, 0.6722, 0.5738], ["C", 0.3333, 0.005, 0.5748], ["C", 0.1657, 0.1701, 0.575], ["C", 0.3317, 0.5043, 0.5736], ["C", 0.5001, 0.8394, 0.5738], ["C", 0.5001, 0.3391, 0.5754], ["C", 0.6657, 0.6726, 0.575], ["C", 0.8334, 0.0064, 0.5755], ["C", 0.668, 0.1736, 0.5745], ["C", 0.8327, 0.5068, 0.5746], ["C", 0.0001, 0.8383, 0.575], ["C", 0.0004, 0.3396, 0.5742], ["Si", 0.166, 0.6674, 0.5339], ["Si", 0.333, 0.0007, 0.5342], ["Si", 0.1661, 0.1668, 0.5345], ["Si", 0.3328, 0.5003, 0.5337], ["Si", 0.5003, 0.8344, 0.5337], ["Si", 0.5001, 0.3343, 0.5344], ["Si", 0.6666, 0.6677, 0.5343], ["Si", 0.8336, 0.0012, 0.5346], ["Si", 0.6672, 0.1682, 0.5341], ["Si", 0.8332, 0.5013, 0.5344], ["Si", 0.9999, 0.834, 0.5345], ["Si", 1.0, 0.3342, 0.5342], ["C", 0.1667, 0.5, 0.5205], ["C", 0.3333, 0.8333, 0.5205], ["C", 0.1667, 1.0, 0.5205], ["C", 0.3333, 0.3333, 0.5205], ["C", 0.5, 0.6667, 0.5205], ["C", 0.5, 0.1667, 0.5205], ["C", 0.6667, 0.5, 0.5205], ["C", 0.8333, 0.8333, 0.5205], ["C", 0.6667, 1.0, 0.5205], ["C", 0.8333, 0.3333, 0.5205], ["C", 0.0, 0.6667, 0.5205], ["C", 0.0, 0.1667, 0.5205], ["Si", 0.1667, 0.5, 0.4798], ["Si", 0.3333, 0.8333, 0.4798], ["Si", 0.1667, 1.0, 0.4798], ["Si", 0.3333, 0.3333, 0.4798], ["Si", 0.5, 0.6667, 0.4798], ["Si", 0.5, 0.1667, 0.4798], ["Si", 0.6667, 0.5, 0.4798], ["Si", 0.8333, 0.8333, 0.4798], ["Si", 0.6667, 1.0, 0.4798], ["Si", 0.8333, 0.3333, 0.4798], ["Si", 0.0, 0.6667, 0.4798], ["Si", 0.0, 0.1667, 0.4798], ["C", 0.1667, 0.6667, 0.4663], ["C", 0.3333, 0.0, 0.4663], ["C", 0.1667, 0.1667, 0.4663], ["C", 0.3333, 0.5, 0.4663], ["C", 0.5, 0.8333, 0.4663], ["C", 0.5, 0.3333, 0.4663], ["C", 0.6667, 0.6667, 0.4663], ["C", 0.8333, 0.0, 0.4663], ["C", 0.6667, 0.1667, 0.4663], ["C", 0.8333, 0.5, 0.4663], ["C", 0.0, 0.8333, 0.4663], ["C", 0.0, 0.3333, 0.4663], ["Si", 0.1667, 0.6667, 0.4258], ["Si", 0.3333, 0.0, 0.4258], ["Si", 0.1667, 0.1667, 0.4258], ["Si", 0.3333, 0.5, 0.4258], ["Si", 0.5, 0.8333, 0.4258], ["Si", 0.5, 0.3333, 0.4258], ["Si", 0.6667, 0.6667, 0.4258], ["Si", 0.8333, 0.0, 0.4258], ["Si", 0.6667, 0.1667, 0.4258], ["Si", 0.8333, 0.5, 0.4258], ["Si", 0.0, 0.8333, 0.4258], ["Si", 0.0, 0.3333, 0.4258], ["C", 1.0, 0.5, 0.4124], ["C", 0.1667, 0.8333, 0.4124], ["C", 0.0, 0.0, 0.4124], ["C", 0.1667, 0.3333, 0.4124], ["C", 0.3333, 0.6667, 0.4124], ["C", 0.3333, 0.1667, 0.4124], ["C", 0.5, 0.5, 0.4124], ["C", 0.6667, 0.8333, 0.4124], ["C", 0.5, 1.0, 0.4124], ["C", 0.6667, 0.3333, 0.4124], ["C", 0.8333, 0.6667, 0.4124], ["C", 0.8333, 0.1667, 0.4124], ["Si", 1.0, 0.5, 0.3718], ["Si", 0.1667, 0.8333, 0.3718], ["Si", 0.0, 0.0, 0.3718], ["Si", 0.1667, 0.3333, 0.3718], ["Si", 0.3333, 0.6667, 0.3718], ["Si", 0.3333, 0.1667, 0.3718], ["Si", 0.5, 0.5, 0.3718], ["Si", 0.6667, 0.8333, 0.3718], ["Si", 0.5, 1.0, 0.3718], ["Si", 0.6667, 0.3333, 0.3718], ["Si", 0.8333, 0.6667, 0.3718], ["Si", 0.8333, 0.1667, 0.3718], ["C", 0.1667, 0.6667, 0.3583], ["C", 0.3333, 0.0, 0.3583], ["C", 0.1667, 0.1667, 0.3583], ["C", 0.3333, 0.5, 0.3583], ["C", 0.5, 0.8333, 0.3583], ["C", 0.5, 0.3333, 0.3583], ["C", 0.6667, 0.6667, 0.3583], ["C", 0.8333, 0.0, 0.3583], ["C", 0.6667, 0.1667, 0.3583], ["C", 0.8333, 0.5, 0.3583], ["C", 0.0, 0.8333, 0.3583], ["C", 0.0, 0.3333, 0.3583], ["H", 0.1667, 0.6667, 0.3353], ["H", 0.3333, 0.0, 0.3353], ["H", 0.1667, 0.1667, 0.3353], ["H", 0.3333, 0.5, 0.3353], ["H", 0.5, 0.8333, 0.3353], ["H", 0.5, 0.3333, 0.3353], ["H", 0.6667, 0.6667, 0.3353], ["H", 0.8333, 0.0, 0.3353], ["H", 0.6667, 0.1667, 0.3353], ["H", 0.8333, 0.5, 0.3353], ["H", 0.0, 0.8333, 0.3353], ["H", 0.0, 0.3333, 0.3353], ["Si", 0.0023, 0.5036, 0.0004], ["Si", 0.1658, 0.8339, 0.9985], ["Si", 0.0, 0.0008, 0.9995], ["Si", 0.1651, 0.3329, 0.9994], ["Si", 0.3324, 0.669, 0.9994], ["Si", 0.3347, 0.167, 0.9994], ["Si", 0.4991, 0.5015, 1.0], ["Si", 0.6686, 0.834, 0.0001], ["Si", 0.4974, 0.9994, 0.999], ["Si", 0.6657, 0.3337, 0.0], ["Si", 0.8322, 0.6646, 0.999], ["Si", 0.8333, 0.1726, 0.9993], ["C", 0.168, 0.6693, 0.0134], ["C", 0.3325, 0.0004, 0.0132], ["C", 0.1676, 0.1672, 0.013], ["C", 0.3316, 0.5011, 0.013], ["C", 0.5004, 0.8344, 0.0129], ["C", 0.5, 0.335, 0.0132], ["C", 0.6664, 0.6665, 0.0137], ["C", 0.8338, 0.0039, 0.0127], ["C", 0.6645, 0.1664, 0.0131], ["C", 0.8326, 0.4994, 0.0135], ["C", 0.9989, 0.8334, 0.0127], ["C", 0.0009, 0.3353, 0.0136], ["Si", 0.1671, 0.6673, 0.0538], ["Si", 0.333, 1.0, 0.0536], ["Si", 0.1669, 0.1665, 0.0536], ["Si", 0.3328, 0.5003, 0.0537], ["Si", 0.5, 0.8336, 0.0536], ["Si", 0.5001, 0.3337, 0.0538], ["Si", 0.6667, 0.6665, 0.0538], ["Si", 0.8334, 0.0009, 0.0535], ["Si", 0.6662, 0.1664, 0.0537], ["Si", 0.833, 0.4999, 0.0538], ["Si", 0.9999, 0.8334, 0.0534], ["Si", 0.0003, 0.3336, 0.0539], ["C", 0.1667, 0.5, 0.0674], ["C", 0.3333, 0.8333, 0.0674], ["C", 0.1667, 1.0, 0.0674], ["C", 0.3333, 0.3333, 0.0674], ["C", 0.5, 0.6667, 0.0674], ["C", 0.5, 0.1667, 0.0674], ["C", 0.6667, 0.5, 0.0674], ["C", 0.8333, 0.8333, 0.0674], ["C", 0.6667, 1.0, 0.0674], ["C", 0.8333, 0.3333, 0.0674], ["C", 0.0, 0.6667, 0.0674], ["C", 0.0, 0.1667, 0.0674], ["Si", 0.1667, 0.5, 0.108], ["Si", 0.3333, 0.8333, 0.108], ["Si", 0.1667, 1.0, 0.108], ["Si", 0.3333, 0.3333, 0.108], ["Si", 0.5, 0.6667, 0.108], ["Si", 0.5, 0.1667, 0.108], ["Si", 0.6667, 0.5, 0.108], ["Si", 0.8333, 0.8333, 0.108], ["Si", 0.6667, 1.0, 0.108], ["Si", 0.8333, 0.3333, 0.108], ["Si", 0.0, 0.6667, 0.108], ["Si", 0.0, 0.1667, 0.108], ["C", 0.1667, 0.6667, 0.1216], ["C", 0.3333, 0.0, 0.1216], ["C", 0.1667, 0.1667, 0.1216], ["C", 0.3333, 0.5, 0.1216], ["C", 0.5, 0.8333, 0.1216], ["C", 0.5, 0.3333, 0.1216], ["C", 0.6667, 0.6667, 0.1216], ["C", 0.8333, 0.0, 0.1216], ["C", 0.6667, 0.1667, 0.1216], ["C", 0.8333, 0.5, 0.1216], ["C", 0.0, 0.8333, 0.1216], ["C", 0.0, 0.3333, 0.1216], ["Si", 0.1667, 0.6667, 0.162], ["Si", 0.3333, 0.0, 0.162], ["Si", 0.1667, 0.1667, 0.162], ["Si", 0.3333, 0.5, 0.162], ["Si", 0.5, 0.8333, 0.162], ["Si", 0.5, 0.3333, 0.162], ["Si", 0.6667, 0.6667, 0.162], ["Si", 0.8333, 0.0, 0.162], ["Si", 0.6667, 0.1667, 0.162], ["Si", 0.8333, 0.5, 0.162], ["Si", 0.0, 0.8333, 0.162], ["Si", 0.0, 0.3333, 0.162], ["C", 1.0, 0.5, 0.1754], ["C", 0.1667, 0.8333, 0.1754], ["C", 0.0, 0.0, 0.1754], ["C", 0.1667, 0.3333, 0.1754], ["C", 0.3333, 0.6667, 0.1754], ["C", 0.3333, 0.1667, 0.1754], ["C", 0.5, 0.5, 0.1754], ["C", 0.6667, 0.8333, 0.1754], ["C", 0.5, 1.0, 0.1754], ["C", 0.6667, 0.3333, 0.1754], ["C", 0.8333, 0.6667, 0.1754], ["C", 0.8333, 0.1667, 0.1754], ["Si", 1.0, 0.5, 0.216], ["Si", 0.1667, 0.8333, 0.216], ["Si", 0.0, 0.0, 0.216], ["Si", 0.1667, 0.3333, 0.216], ["Si", 0.3333, 0.6667, 0.216], ["Si", 0.3333, 0.1667, 0.216], ["Si", 0.5, 0.5, 0.216], ["Si", 0.6667, 0.8333, 0.216], ["Si", 0.5, 1.0, 0.216], ["Si", 0.6667, 0.3333, 0.216], ["Si", 0.8333, 0.6667, 0.216], ["Si", 0.8333, 0.1667, 0.216], ["C", 0.1667, 0.6667, 0.2296], ["C", 0.3333, 0.0, 0.2296], ["C", 0.1667, 0.1667, 0.2296], ["C", 0.3333, 0.5, 0.2296], ["C", 0.5, 0.8333, 0.2296], ["C", 0.5, 0.3333, 0.2296], ["C", 0.6667, 0.6667, 0.2296], ["C", 0.8333, 0.0, 0.2296], ["C", 0.6667, 0.1667, 0.2296], ["C", 0.8333, 0.5, 0.2296], ["C", 0.0, 0.8333, 0.2296], ["C", 0.0, 0.3333, 0.2296], ["H", 0.1667, 0.6667, 0.2525], ["H", 0.3333, 0.0, 0.2525], ["H", 0.1667, 0.1667, 0.2525], ["H", 0.3333, 0.5, 0.2525], ["H", 0.5, 0.8333, 0.2525], ["H", 0.5, 0.3333, 0.2525], ["H", 0.6667, 0.6667, 0.2525], ["H", 0.8333, 0.0, 0.2525], ["H", 0.6667, 0.1667, 0.2525], ["H", 0.8333, 0.5, 0.2525], ["H", 0.0, 0.8333, 0.2525], ["H", 0.0, 0.3333, 0.2525], ["O", 0.8345, 0.1921, 0.6237], ["O", 0.7108, 0.8778, 0.806], ["O", 0.5354, 0.3816, 0.7374], ["O", 0.1652, 0.3425, 0.6226], ["O", 0.4834, 0.3114, 0.9134], ["O", 0.5211, 0.7127, 0.8582], ["In", 0.6766, 0.0315, 0.6495], ["In", 0.489, 0.5602, 0.8277], ["O", 0.715, 0.2002, 0.6801], ["In", 0.866, 0.8613, 0.6562], ["O", 0.4781, 0.8623, 0.6736], ["O", 0.8264, 0.6537, 0.9645], ["In", 0.2849, 0.8074, 0.9327], ["O", 0.4511, 0.8098, 0.7487], ["O", 0.3417, 0.6789, 0.9636], ["O", 0.0991, 0.5598, 0.7852], ["O", 0.7275, 0.3857, 0.7811], ["In", 0.8722, 0.8207, 0.9371], ["O", 0.9007, 0.2376, 0.7935], ["In", 0.8254, 0.255, 0.8806], ["In", 0.2341, 0.0501, 0.8094], ["O", 0.3232, 0.4715, 0.7316], ["O", 0.4882, 0.5124, 0.6233], ["Hf", 0.8475, 0.3814, 0.9388], ["In", 0.2469, 0.753, 0.7667], ["In", 0.1683, 0.0155, 0.8907], ["O", 0.4875, 0.9997, 0.9638], ["In", 0.6629, 0.5108, 0.6478], ["O", 0.4875, 0.3692, 0.6766], ["O", 0.4833, 0.8064, 0.9105], ["Hf", 0.8985, 0.8247, 0.8246], ["O", 0.996, 0.0032, 0.9643], ["O", 0.5825, 0.1251, 0.7335], ["O", 0.6464, 0.6822, 0.6703], ["O", 0.1299, 0.9526, 0.8472], ["O", 0.3405, 0.0031, 0.9105], ["O", 0.3597, 0.0593, 0.689], ["O", 0.0416, 0.4918, 0.6856], ["O", 0.8316, 0.9768, 0.9149], ["In", 0.2971, 0.3175, 0.6503], ["In", 0.532, 0.1608, 0.777], ["Hf", 0.7138, 0.5561, 0.7599], ["O", 0.0115, 0.8503, 0.6866], ["O", 0.0006, 0.5064, 0.9656], ["O", 0.9153, 0.6478, 0.839], ["In", 0.3198, 0.3252, 0.9365], ["O", 0.8166, 0.8418, 0.8598], ["Hf", 0.6836, 0.8709, 0.8843], ["O", 0.0233, 0.9957, 0.7981], ["O", 0.1527, 0.1777, 0.9098], ["O", 0.4868, 0.5036, 0.9647], ["O", 0.8842, 0.5616, 0.7395], ["O", 0.0041, 0.5178, 0.6223], ["In", 0.1599, 0.0474, 0.7058], ["In", 0.9986, 0.1326, 0.7686], ["O", 0.6702, 0.683, 0.7344], ["O", 0.9162, 0.3898, 0.8455], ["In", 0.92, 0.4066, 0.7615], ["In", 0.0875, 0.4082, 0.817], ["O", 0.3513, 0.177, 0.9642], ["In", 0.7883, 0.1079, 0.7134], ["O", 0.8403, 0.1974, 0.9643], ["O", 0.8002, 0.9979, 0.7483], ["O", 0.169, 0.8395, 0.6235], ["O", 0.0133, 0.8176, 0.9064], ["O", 0.2688, 0.488, 0.8419], ["O", 0.3318, 0.953, 0.7864], ["Hf", 0.5064, 0.6768, 0.9396], ["O", 0.6792, 0.2026, 0.9144], ["In", 0.4164, 0.9146, 0.7129], ["O", 0.7865, 0.4883, 0.6807], ["In", 0.1521, 0.3981, 0.7026], ["O", 0.16, 0.3231, 0.9642], ["O", 0.3986, 0.239, 0.7922], ["O", 0.1957, 0.7913, 0.725], ["In", 0.8783, 0.3813, 0.6531], ["O", 0.3388, 0.6787, 0.6209], ["O", 0.6549, 0.8427, 0.6239], ["Hf", 0.3427, 0.3519, 0.7634], ["O", 0.3767, 0.5107, 0.9117], ["O", 0.8083, 1.0, 0.6781], ["O", 0.1822, 0.6731, 0.8957], ["O", 0.6689, 0.8215, 0.9652], ["O", 0.6114, 0.1758, 0.8192], ["In", 0.3302, 0.9949, 0.6462], ["O", 0.9957, 0.0025, 0.6246], ["In", 0.9946, 0.6559, 0.8794], ["In", 0.9945, 0.651, 0.7006], ["O", 0.7326, 0.0554, 0.8623], ["O", 0.8277, 0.6841, 0.6242], ["O", 0.1651, 0.8314, 0.964], ["O", 0.8206, 0.4875, 0.9023], ["O", 0.5059, 0.0142, 0.6226], ["In", 0.5107, 0.5424, 0.7056], ["O", 0.1815, 0.3227, 0.7883], ["O", 0.1532, 0.2156, 0.6843], ["O", 0.9732, 0.3319, 0.9134], ["O", 0.9723, 0.2873, 0.733], ["O", 0.6652, 0.3247, 0.9644], ["In", 0.9822, 0.1622, 0.9365], ["O", 0.7913, 0.6794, 0.7934], ["O", 0.598, 0.4638, 0.8484], ["O", 0.3439, 0.5228, 0.6748], ["O", 0.5022, 0.5467, 0.7835], ["O", 0.184, 0.1494, 0.7446], ["Hf", 0.4715, 0.6941, 0.6508], ["In", 0.626, 0.4952, 0.8929], ["In", 0.7276, 0.0703, 0.8182], ["O", 0.6711, 0.6901, 0.9116], ["In", 0.7504, 0.424, 0.8265], ["O", 0.6775, 0.3484, 0.6241], ["In", 0.6303, 0.8032, 0.7651], ["In", 0.3216, 0.6107, 0.8801], ["O", 0.3353, 0.1727, 0.6241], ["In", 0.5905, 0.2819, 0.7014], ["Hf", 0.4986, 0.1531, 0.9352]]}, "structure_after_r2scan": {"lattice_angstrom": [[9.228, 5.328, 0.0], [-9.228, 5.328, 0.0], [0.0, 0.0, 46.616]], "sites_fractional": [["Si", 0.0003, 0.5038, 0.5885], ["Si", 0.1639, 0.8322, 0.5885], ["Si", 0.999, 0.0005, 0.5901], ["Si", 0.1641, 0.3352, 0.5884], ["Si", 0.3301, 0.6679, 0.5864], ["Si", 0.3319, 0.1677, 0.5878], ["Si", 0.4953, 0.5021, 0.5872], ["Si", 0.6646, 0.8353, 0.5876], ["Si", 0.5015, 0.003, 0.5868], ["Si", 0.6688, 0.3359, 0.5885], ["Si", 0.8336, 0.6702, 0.5885], ["Si", 0.8357, 0.1728, 0.5883], ["C", 0.1652, 0.6686, 0.574], ["C", 0.3328, 0.0012, 0.575], ["C", 0.1653, 0.1673, 0.5753], ["C", 0.3309, 0.501, 0.5738], ["C", 0.4996, 0.8357, 0.574], ["C", 0.4998, 0.3354, 0.5754], ["C", 0.6651, 0.6684, 0.575], ["C", 0.8328, 0.0025, 0.5757], ["C", 0.6676, 0.1696, 0.5745], ["C", 0.8325, 0.503, 0.5748], ["C", 0.9991, 0.835, 0.575], ["C", 0.9996, 0.3363, 0.5745], ["Si", 0.1659, 0.6667, 0.5338], ["Si", 0.3329, 0.9999, 0.5341], ["Si", 0.166, 0.1663, 0.5344], ["Si", 0.3326, 0.4998, 0.5337], ["Si", 0.5002, 0.8338, 0.5336], ["Si", 0.5, 0.3337, 0.5342], ["Si", 0.6664, 0.6669, 0.534], ["Si", 0.8335, 0.0005, 0.5345], ["Si", 0.6672, 0.1674, 0.5339], ["Si", 0.8333, 0.5007, 0.5342], ["Si", 0.9998, 0.8334, 0.5344], ["Si", 0.9999, 0.3338, 0.5341], ["C", 0.1667, 0.5, 0.5205], ["C", 0.3333, 0.8333, 0.5205], ["C", 0.1667, 1.0, 0.5205], ["C", 0.3333, 0.3333, 0.5205], ["C", 0.5, 0.6667, 0.5205], ["C", 0.5, 0.1667, 0.5205], ["C", 0.6667, 0.5, 0.5205], ["C", 0.8333, 0.8333, 0.5205], ["C", 0.6667, 1.0, 0.5205], ["C", 0.8333, 0.3333, 0.5205], ["C", 0.0, 0.6667, 0.5205], ["C", 0.0, 0.1667, 0.5205], ["Si", 0.1667, 0.5, 0.4798], ["Si", 0.3333, 0.8333, 0.4798], ["Si", 0.1667, 1.0, 0.4798], ["Si", 0.3333, 0.3333, 0.4798], ["Si", 0.5, 0.6667, 0.4798], ["Si", 0.5, 0.1667, 0.4798], ["Si", 0.6667, 0.5, 0.4798], ["Si", 0.8333, 0.8333, 0.4798], ["Si", 0.6667, 1.0, 0.4798], ["Si", 0.8333, 0.3333, 0.4798], ["Si", 0.0, 0.6667, 0.4798], ["Si", 0.0, 0.1667, 0.4798], ["C", 0.1667, 0.6667, 0.4663], ["C", 0.3333, 0.0, 0.4663], ["C", 0.1667, 0.1667, 0.4663], ["C", 0.3333, 0.5, 0.4663], ["C", 0.5, 0.8333, 0.4663], ["C", 0.5, 0.3333, 0.4663], ["C", 0.6667, 0.6667, 0.4663], ["C", 0.8333, 0.0, 0.4663], ["C", 0.6667, 0.1667, 0.4663], ["C", 0.8333, 0.5, 0.4663], ["C", 0.0, 0.8333, 0.4663], ["C", 0.0, 0.3333, 0.4663], ["Si", 0.1667, 0.6667, 0.4258], ["Si", 0.3333, 0.0, 0.4258], ["Si", 0.1667, 0.1667, 0.4258], ["Si", 0.3333, 0.5, 0.4258], ["Si", 0.5, 0.8333, 0.4258], ["Si", 0.5, 0.3333, 0.4258], ["Si", 0.6667, 0.6667, 0.4258], ["Si", 0.8333, 0.0, 0.4258], ["Si", 0.6667, 0.1667, 0.4258], ["Si", 0.8333, 0.5, 0.4258], ["Si", 0.0, 0.8333, 0.4258], ["Si", 0.0, 0.3333, 0.4258], ["C", 1.0, 0.5, 0.4124], ["C", 0.1667, 0.8333, 0.4124], ["C", 0.0, 0.0, 0.4124], ["C", 0.1667, 0.3333, 0.4124], ["C", 0.3333, 0.6667, 0.4124], ["C", 0.3333, 0.1667, 0.4124], ["C", 0.5, 0.5, 0.4124], ["C", 0.6667, 0.8333, 0.4124], ["C", 0.5, 1.0, 0.4124], ["C", 0.6667, 0.3333, 0.4124], ["C", 0.8333, 0.6667, 0.4124], ["C", 0.8333, 0.1667, 0.4124], ["Si", 1.0, 0.5, 0.3718], ["Si", 0.1667, 0.8333, 0.3718], ["Si", 0.0, 0.0, 0.3718], ["Si", 0.1667, 0.3333, 0.3718], ["Si", 0.3333, 0.6667, 0.3718], ["Si", 0.3333, 0.1667, 0.3718], ["Si", 0.5, 0.5, 0.3718], ["Si", 0.6667, 0.8333, 0.3718], ["Si", 0.5, 1.0, 0.3718], ["Si", 0.6667, 0.3333, 0.3718], ["Si", 0.8333, 0.6667, 0.3718], ["Si", 0.8333, 0.1667, 0.3718], ["C", 0.1667, 0.6667, 0.3583], ["C", 0.3333, 0.0, 0.3583], ["C", 0.1667, 0.1667, 0.3583], ["C", 0.3333, 0.5, 0.3583], ["C", 0.5, 0.8333, 0.3583], ["C", 0.5, 0.3333, 0.3583], ["C", 0.6667, 0.6667, 0.3583], ["C", 0.8333, 0.0, 0.3583], ["C", 0.6667, 0.1667, 0.3583], ["C", 0.8333, 0.5, 0.3583], ["C", 0.0, 0.8333, 0.3583], ["C", 0.0, 0.3333, 0.3583], ["H", 0.1667, 0.6667, 0.3353], ["H", 0.3333, 0.0, 0.3353], ["H", 0.1667, 0.1667, 0.3353], ["H", 0.3333, 0.5, 0.3353], ["H", 0.5, 0.8333, 0.3353], ["H", 0.5, 0.3333, 0.3353], ["H", 0.6667, 0.6667, 0.3353], ["H", 0.8333, 0.0, 0.3353], ["H", 0.6667, 0.1667, 0.3353], ["H", 0.8333, 0.5, 0.3353], ["H", 0.0, 0.8333, 0.3353], ["H", 0.0, 0.3333, 0.3353], ["Si", 0.0021, 0.4996, 0.0004], ["Si", 0.1655, 0.8301, 0.9985], ["Si", 0.0004, 0.9965, 0.9999], ["Si", 0.1653, 0.3287, 0.9995], ["Si", 0.3338, 0.665, 0.9998], ["Si", 0.3354, 0.1632, 0.9997], ["Si", 0.4997, 0.4973, 0.0005], ["Si", 0.6693, 0.8306, 0.0004], ["Si", 0.4974, 0.9951, 0.9995], ["Si", 0.6664, 0.3296, 0.0002], ["Si", 0.832, 0.6605, 0.9996], ["Si", 0.834, 0.1678, 0.9997], ["C", 0.1684, 0.6658, 0.013], ["C", 0.3323, 0.9965, 0.0131], ["C", 0.168, 0.1637, 0.0129], ["C", 0.3318, 0.4972, 0.0129], ["C", 0.5012, 0.8311, 0.013], ["C", 0.5008, 0.3314, 0.0132], ["C", 0.6667, 0.6633, 0.0138], ["C", 0.8345, 0.0003, 0.0128], ["C", 0.6651, 0.1626, 0.013], ["C", 0.833, 0.4957, 0.0135], ["C", 0.9991, 0.8297, 0.0129], ["C", 0.0013, 0.3321, 0.0134], ["Si", 0.1671, 0.6667, 0.0537], ["Si", 0.3328, 0.9992, 0.0537], ["Si", 0.1669, 0.1659, 0.0537], ["Si", 0.3326, 0.4995, 0.0538], ["Si", 0.5001, 0.833, 0.0538], ["Si", 0.5004, 0.3331, 0.0539], ["Si", 0.6666, 0.6659, 0.054], ["Si", 0.8334, 0.0002, 0.0537], ["Si", 0.6663, 0.1657, 0.0538], ["Si", 0.833, 0.4991, 0.0539], ["Si", 1.0, 0.8327, 0.0536], ["Si", 0.0004, 0.3331, 0.0539], ["C", 0.1667, 0.5, 0.0674], ["C", 0.3333, 0.8333, 0.0674], ["C", 0.1667, 1.0, 0.0674], ["C", 0.3333, 0.3333, 0.0674], ["C", 0.5, 0.6667, 0.0674], ["C", 0.5, 0.1667, 0.0674], ["C", 0.6667, 0.5, 0.0674], ["C", 0.8333, 0.8333, 0.0674], ["C", 0.6667, 1.0, 0.0674], ["C", 0.8333, 0.3333, 0.0674], ["C", 0.0, 0.6667, 0.0674], ["C", 0.0, 0.1667, 0.0674], ["Si", 0.1667, 0.5, 0.108], ["Si", 0.3333, 0.8333, 0.108], ["Si", 0.1667, 1.0, 0.108], ["Si", 0.3333, 0.3333, 0.108], ["Si", 0.5, 0.6667, 0.108], ["Si", 0.5, 0.1667, 0.108], ["Si", 0.6667, 0.5, 0.108], ["Si", 0.8333, 0.8333, 0.108], ["Si", 0.6667, 1.0, 0.108], ["Si", 0.8333, 0.3333, 0.108], ["Si", 0.0, 0.6667, 0.108], ["Si", 0.0, 0.1667, 0.108], ["C", 0.1667, 0.6667, 0.1216], ["C", 0.3333, 0.0, 0.1216], ["C", 0.1667, 0.1667, 0.1216], ["C", 0.3333, 0.5, 0.1216], ["C", 0.5, 0.8333, 0.1216], ["C", 0.5, 0.3333, 0.1216], ["C", 0.6667, 0.6667, 0.1216], ["C", 0.8333, 0.0, 0.1216], ["C", 0.6667, 0.1667, 0.1216], ["C", 0.8333, 0.5, 0.1216], ["C", 0.0, 0.8333, 0.1216], ["C", 0.0, 0.3333, 0.1216], ["Si", 0.1667, 0.6667, 0.162], ["Si", 0.3333, 0.0, 0.162], ["Si", 0.1667, 0.1667, 0.162], ["Si", 0.3333, 0.5, 0.162], ["Si", 0.5, 0.8333, 0.162], ["Si", 0.5, 0.3333, 0.162], ["Si", 0.6667, 0.6667, 0.162], ["Si", 0.8333, 0.0, 0.162], ["Si", 0.6667, 0.1667, 0.162], ["Si", 0.8333, 0.5, 0.162], ["Si", 0.0, 0.8333, 0.162], ["Si", 0.0, 0.3333, 0.162], ["C", 1.0, 0.5, 0.1754], ["C", 0.1667, 0.8333, 0.1754], ["C", 0.0, 0.0, 0.1754], ["C", 0.1667, 0.3333, 0.1754], ["C", 0.3333, 0.6667, 0.1754], ["C", 0.3333, 0.1667, 0.1754], ["C", 0.5, 0.5, 0.1754], ["C", 0.6667, 0.8333, 0.1754], ["C", 0.5, 1.0, 0.1754], ["C", 0.6667, 0.3333, 0.1754], ["C", 0.8333, 0.6667, 0.1754], ["C", 0.8333, 0.1667, 0.1754], ["Si", 1.0, 0.5, 0.216], ["Si", 0.1667, 0.8333, 0.216], ["Si", 0.0, 0.0, 0.216], ["Si", 0.1667, 0.3333, 0.216], ["Si", 0.3333, 0.6667, 0.216], ["Si", 0.3333, 0.1667, 0.216], ["Si", 0.5, 0.5, 0.216], ["Si", 0.6667, 0.8333, 0.216], ["Si", 0.5, 1.0, 0.216], ["Si", 0.6667, 0.3333, 0.216], ["Si", 0.8333, 0.6667, 0.216], ["Si", 0.8333, 0.1667, 0.216], ["C", 0.1667, 0.6667, 0.2296], ["C", 0.3333, 0.0, 0.2296], ["C", 0.1667, 0.1667, 0.2296], ["C", 0.3333, 0.5, 0.2296], ["C", 0.5, 0.8333, 0.2296], ["C", 0.5, 0.3333, 0.2296], ["C", 0.6667, 0.6667, 0.2296], ["C", 0.8333, 0.0, 0.2296], ["C", 0.6667, 0.1667, 0.2296], ["C", 0.8333, 0.5, 0.2296], ["C", 0.0, 0.8333, 0.2296], ["C", 0.0, 0.3333, 0.2296], ["H", 0.1667, 0.6667, 0.2525], ["H", 0.3333, 0.0, 0.2525], ["H", 0.1667, 0.1667, 0.2525], ["H", 0.3333, 0.5, 0.2525], ["H", 0.5, 0.8333, 0.2525], ["H", 0.5, 0.3333, 0.2525], ["H", 0.6667, 0.6667, 0.2525], ["H", 0.8333, 0.0, 0.2525], ["H", 0.6667, 0.1667, 0.2525], ["H", 0.8333, 0.5, 0.2525], ["H", 0.0, 0.8333, 0.2525], ["H", 0.0, 0.3333, 0.2525], ["O", 0.8344, 0.1831, 0.6239], ["O", 0.6139, 0.8161, 0.8045], ["O", 0.5362, 0.3554, 0.7378], ["O", 0.1625, 0.3381, 0.6229], ["O", 0.4843, 0.2997, 0.9127], ["O", 0.5264, 0.6786, 0.862], ["In", 0.6768, 0.0184, 0.6489], ["In", 0.524, 0.5844, 0.8246], ["O", 0.7151, 0.1848, 0.6806], ["In", 0.8649, 0.8478, 0.6548], ["O", 0.482, 0.8477, 0.6738], ["O", 0.8256, 0.6451, 0.9651], ["In", 0.2898, 0.7971, 0.9346], ["O", 0.4333, 0.7717, 0.7445], ["O", 0.3467, 0.672, 0.9637], ["O", 0.0959, 0.5289, 0.7842], ["O", 0.7281, 0.3638, 0.7821], ["In", 0.8833, 0.8106, 0.9375], ["O", 0.8938, 0.2001, 0.7942], ["In", 0.8205, 0.2234, 0.8815], ["In", 0.2347, 0.0252, 0.8081], ["O", 0.3216, 0.4446, 0.7315], ["O", 0.4867, 0.5049, 0.6234], ["Hf", 0.8477, 0.3648, 0.9394], ["In", 0.2382, 0.7231, 0.7653], ["In", 0.1754, 0.0029, 0.8911], ["O", 0.486, 0.9907, 0.9641], ["In", 0.6614, 0.4985, 0.6471], ["O", 0.4849, 0.352, 0.6763], ["O", 0.499, 0.7988, 0.91], ["Hf", 0.9217, 0.7922, 0.8269], ["O", 0.9973, 0.9947, 0.9645], ["O", 0.5799, 0.098, 0.7329], ["O", 0.6453, 0.667, 0.6705], ["O", 0.1388, 0.9361, 0.8471], ["O", 0.3431, 0.9877, 0.9109], ["O", 0.3573, 0.0418, 0.6886], ["O", 0.0346, 0.4695, 0.6865], ["O", 0.8447, 0.9655, 0.9131], ["In", 0.2935, 0.3063, 0.6492], ["In", 0.531, 0.1337, 0.7759], ["Hf", 0.7106, 0.5335, 0.7615], ["O", 0.0053, 0.8315, 0.6863], ["O", 0.9986, 0.4978, 0.9653], ["O", 0.933, 0.6179, 0.8405], ["In", 0.3232, 0.3166, 0.9371], ["O", 0.8074, 0.8166, 0.8545], ["Hf", 0.6876, 0.8503, 0.8849], ["O", 0.0191, 0.9602, 0.7973], ["O", 0.1584, 0.1647, 0.91], ["O", 0.4893, 0.4965, 0.9651], ["O", 0.8823, 0.5407, 0.7405], ["O", 0.0037, 0.5135, 0.6228], ["In", 0.1553, 0.0277, 0.7045], ["In", 0.9955, 0.103, 0.7684], ["O", 0.6701, 0.6574, 0.7343], ["O", 0.9077, 0.3505, 0.8452], ["In", 0.9144, 0.3789, 0.7613], ["In", 0.0862, 0.38, 0.817], ["O", 0.353, 0.1697, 0.9643], ["In", 0.7835, 0.086, 0.7134], ["O", 0.8414, 0.1873, 0.9642], ["O", 0.7914, 0.9728, 0.749], ["O", 0.1635, 0.8313, 0.6236], ["O", 0.0131, 0.8037, 0.9045], ["O", 0.275, 0.4895, 0.8391], ["O", 0.3265, 0.9235, 0.7847], ["Hf", 0.5131, 0.669, 0.9403], ["O", 0.6767, 0.1833, 0.9146], ["In", 0.4055, 0.8909, 0.7113], ["O", 0.7831, 0.4722, 0.6805], ["In", 0.1504, 0.3795, 0.7023], ["O", 0.1612, 0.3165, 0.964], ["O", 0.398, 0.2105, 0.7908], ["O", 0.1858, 0.7687, 0.7243], ["In", 0.8772, 0.3682, 0.6521], ["O", 0.3389, 0.6734, 0.6212], ["O", 0.6544, 0.8317, 0.624], ["Hf", 0.34, 0.3254, 0.7632], ["O", 0.3807, 0.4998, 0.9124], ["O", 0.8082, 0.9848, 0.6781], ["O", 0.1916, 0.6574, 0.8978], ["O", 0.6711, 0.8177, 0.9652], ["O", 0.6039, 0.1446, 0.8181], ["In", 0.3289, 0.9868, 0.6448], ["O", 0.9965, 0.9977, 0.6248], ["In", 0.0006, 0.6304, 0.8824], ["In", 0.9855, 0.6304, 0.7006], ["O", 0.7278, 0.0276, 0.8613], ["O", 0.826, 0.6748, 0.6241], ["O", 0.1616, 0.8247, 0.9638], ["O", 0.8177, 0.4692, 0.9027], ["O", 0.5069, 0.0076, 0.6228], ["In", 0.5091, 0.5229, 0.7048], ["O", 0.1778, 0.2903, 0.7887], ["O", 0.1539, 0.1997, 0.6839], ["O", 0.9732, 0.3152, 0.9129], ["O", 0.9701, 0.2606, 0.7335], ["O", 0.6664, 0.3158, 0.9642], ["In", 0.9867, 0.151, 0.937], ["O", 0.7868, 0.6606, 0.7956], ["O", 0.6095, 0.4557, 0.847], ["O", 0.3417, 0.5094, 0.675], ["O", 0.5036, 0.5145, 0.7825], ["O", 0.1793, 0.1221, 0.7441], ["Hf", 0.4697, 0.6793, 0.6501], ["In", 0.6258, 0.4837, 0.8919], ["In", 0.7122, 0.0305, 0.8175], ["O", 0.6805, 0.6781, 0.9123], ["In", 0.7461, 0.3906, 0.8277], ["O", 0.6766, 0.3385, 0.624], ["In", 0.6139, 0.7753, 0.7616], ["In", 0.3199, 0.5858, 0.8797], ["O", 0.3359, 0.166, 0.624], ["In", 0.5864, 0.2613, 0.7006], ["Hf", 0.4992, 0.1437, 0.9356]]}, "definitions": "The barrier for holes is the channel's valence edge less the insulator's, and that for electrons is the insulator's conduction edge less the channel's. By our own rule, the glass's valence edge passes over one filled level for every 20 anions, which in oxides usually puts it 0.2 to 0.7 eV under the highest, and with nitrogen can put it further. Its conduction edge passes over up to as many empty levels that are spread over fewer than ten atoms.", "run_times": ["r²SCAN and HSE06 on the channel's crystal (8 atoms): 8 s on 16 vCPUs (Intel Xeon).", "melt, quench and vibrations of the glass with PET-MAD, 6 runs (117 atoms): 931 to 2,139 s each on 4 vCPUs (AMD EPYC, Intel Xeon).", "r²SCAN relaxation of the glass in the DFT code, 6 runs (117 atoms): 132 to 347 s each on 16 vCPUs (AMD EPYC, Intel Xeon).", "levels of the glass in the DFT code, once with HSE06 and twice with dielectric-dependent PBE0, 6 runs (117 atoms): 385 to 1,039 s each on 16 vCPUs (AMD EPYC, Intel Xeon).", "melt and quench of the insulator on the channel with PET-MAD, 10 runs (284 atoms): 746 to 1,629 s each on 16 vCPUs (AMD EPYC, Intel Xeon).", "r²SCAN relaxation of the stack in the DFT code, 10 runs (380 atoms): 308 to 1,079 s each on 16 vCPUs (AMD EPYC, Intel Xeon)."]}